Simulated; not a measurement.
{"formula": "Sr(OH)Cl·4H2O", "space_group": "P-1", "property": "Seebeck coefficient against doping and temperature", "of": {"carriers": "electrons"}, "method": {"name": "Boltzmann equation at a constant relaxation time, on r²SCAN's bands with spin–orbit coupling and without rVV10", "program": "The DFT code and BoltzTraP2 26.3.1", "known_error": "In our only tests with gaps over 1 eV in r²SCAN, on three oxides and TiCoSb, whose gaps reach 2.2 eV, it fell short of all 14 measured coefficients, typically by a third."}, "notes": ["BoltzTraP2 interpolated the bands from 208 k-points that symmetry leaves distinct, and misses further points near the edges by about 1 meV.", "Each mass is that of one parabolic band with as many electrons and the same conductivity or Seebeck coefficient.", "The values without an axis are for grains of all orientations side by side. In so low a symmetry the axes are the conductivity's principal ones, which are found anew at each doping and temperature.", "While one sign of carrier conducts, the coefficient depends on how the relaxation time changes with energy, and not on its length. The second set of values has scattering in proportion to the density of states, which in doped crystals missed measurements by more, nearly always falling short, and sometimes had the wrong sign.", "The highest power factor is sought among the dopings of 10¹⁷ to 10²¹ per cm³ that give the coefficient the carriers' own sign, and leave the Fermi level within 0.5 eV of the gap.", "Doping only moves the Fermi level in the static crystal's bands, which is crude at 10²¹ per cm³. Phonon drag and polarons are left out, and whether the crystal can be so doped or so heated isn't calculated.", "The remaining notes are on the crystal's structure and ground state.", "The gap in r²SCAN+rVV10 is typically 20 to 30% too narrow, by our tests."], "caution": "Some of these results are doubtful; see the notes after them.", "values": {"net_doping_per_cm3": [1e+18, 1e+19, 1e+20, 1e+21], "seebeck_coefficient_microvolt_per_K": {"300 K": [-408, -217, -71, null], "600 K": [-499, -303, -128, null], "900 K": [-552, -355, -170, null]}, "seebeck_coefficient_with_scattering_by_density_of_states_microvolt_per_K": {"300 K": [-359, -174, -45, null], "600 K": [-449, -255, -89, null], "900 K": [-500, -304, -125, null]}, "seebeck_coefficient_by_axis_microvolt_per_K": {"best conducting": {"300 K": [-409, -218, -71, null], "600 K": [-500, -304, -129, null], "900 K": [-554, -358, -173, null]}, "second": {"300 K": [-408, -217, -71, null], "600 K": [-499, -303, -128, null], "900 K": [-553, -356, -172, null]}, "third": {"300 K": [-408, -216, -70, null], "600 K": [-497, -301, -125, null], "900 K": [-548, -351, -165, null]}}, "conductivity_over_relaxation_time_1e18_per_ohm_m_s": {"300 K": [0.054, 0.53, 5.1, null], "600 K": [0.052, 0.52, 5.0, null], "900 K": [0.05, 0.5, 4.9, null]}, "conductivity_over_relaxation_time_by_axis_1e18_per_ohm_m_s": {"best conducting": {"300 K": [0.058, 0.58, 5.6, null], "600 K": [0.057, 0.57, 5.5, null], "900 K": [0.055, 0.55, 5.4, null]}, "second": {"300 K": [0.055, 0.55, 5.3, null], "600 K": [0.054, 0.53, 5.2, null], "900 K": [0.052, 0.52, 5.0, null]}, "third": {"300 K": [0.048, 0.47, 4.5, null], "600 K": [0.046, 0.46, 4.4, null], "900 K": [0.044, 0.43, 4.2, null]}}, "fermi_level_above_the_conduction_band_bottom_eV": {"300 K": [-0.06, 0.01, 0.14, null], "600 K": [-0.17, -0.04, 0.13, null], "900 K": [-0.31, -0.12, 0.1, null]}, "conductivity_mass_in_electron_masses": {"300 K": [0.52, 0.53, 0.55, null], "600 K": [0.54, 0.54, 0.56, null], "900 K": [0.56, 0.56, 0.58, null]}, "seebeck_mass_in_electron_masses": {"300 K": [0.52, 0.52, 0.52, null], "600 K": [0.52, 0.52, 0.53, null], "900 K": [0.53, 0.53, 0.53, null]}, "highest_power_factor_over_relaxation_time_1e10_W_per_m_K2_s": {"300 K": 3.0, "600 K": 8.2, "900 K": 15}, "doping_at_that_power_factor_per_cm3": {"300 K": 3e+19, "600 K": 9e+19, "900 K": 2e+20}, "seebeck_coefficient_at_that_power_factor_microvolt_per_K": {"300 K": -131, "600 K": -135, "900 K": -139}, "gap_of_these_bands_eV": 5.4}, "structure": {"cell": {"a": 5.94, "b": 7.181, "c": 7.618, "alpha": 89.89, "beta": 72.02, "gamma": 88.76}, "sites": [["Sr", "2i", 0.1729, 0.4488, 0.2158], ["O", "2i", 0.1449, 0.6656, 0.9354], ["O", "2i", 0.1786, 0.669, 0.4989], ["O", "2i", 0.1943, 0.3123, 0.6844], ["O", "2i", 0.4611, 0.3272, 0.903], ["O", "2i", 0.4789, 0.2997, 0.351], ["H", "2i", 0.1123, 0.7931, 0.9797], ["H", "2i", 0.1179, 0.1914, 0.7033], ["H", "2i", 0.153, 0.7935, 0.4576], ["H", "2i", 0.2947, 0.674, 0.8275], ["H", "2i", 0.3053, 0.3112, 0.5523], ["H", "2i", 0.3152, 0.682, 0.5501], ["H", "2i", 0.365, 0.3193, 0.8169], ["H", "2i", 0.4626, 0.7952, 0.1031], ["H", "2i", 0.4549, 0.1701, 0.3283], ["Cl", "2i", 0.1633, 0.0084, 0.2125]], "relaxed_in": "r²SCAN+rVV10", "starting_structure": "a calculated one from the Materials Project"}, "ground_state": {"method": "r²SCAN+rVV10", "program": "dft", "energy_above_hull_meV_per_atom": 0, "magnetic_order": "none"}, "notes_on_the_results": {"notes": ["The bands have a gap of 5.40 eV, against a gap of 5.40 eV without spin–orbit coupling. Without spin–orbit coupling the ground state has a narrower gap, of 5.28 eV, but these bands' own was kept.", "Within 0.3 eV of their bottom, the conduction bands have minima at Γ (one valley).", "A null Seebeck coefficient at one doping is where the Fermi level would lie over 0.5 eV beyond the gap, which wasn't calculated."]}, "run_times": {"this_property": ["r²SCAN single point, 2 runs (32 atoms): 5 s (36 k-points) and 13 s (144 k-points) on 16 vCPUs (AMD EPYC).", "r²SCAN single point with band energies, 2 runs (32 atoms, 36 k-points): 14 s (bands at 45 k-points) and 16 s (bands at 140 k-points) on 16 vCPUs (AMD EPYC).", "r²SCAN+SOC single point with band energies, 3 runs (32 atoms, 36 k-points): from 29 s (bands at 63 k-points) to 35 s (bands at 107 k-points) on 16 vCPUs (AMD EPYC), summing to 96 s.", "BoltzTraP2, band interpolation and Boltzmann transport (32 atoms, 13 bands, 208 irreducible k-points): 7 s on 4 vCPUs (AMD EPYC).", "BoltzTraP2, band interpolation and search for valleys (32 atoms, 13 bands, 208 irreducible k-points): 3 s on 4 vCPUs (AMD EPYC).", "Together these used 39 vCPU-minutes."]}}